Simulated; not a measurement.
{"formula": "SrPa2S6", "space_group": "P-31m", "property": "refractive index and optical absorption", "method": {"name": "r²SCAN+rVV10 by independent particles, moved to HSE06's gap, without excitons, local fields, phonons or spin–orbit coupling", "program": "dft", "known_error": "In our tests on 54 crystals with direct gaps over 1.2 eV, it missed the refractive index measured below the gap by 3% on average, while Abbe numbers were about a quarter too high, and absorption near the edge was often only half the measured."}, "notes": ["If p, d or f levels of Pa form a band edge, spin–orbit coupling mixes them, which can brighten a weak or forbidden transition, though not one that parity forbids. r²SCAN+rVV10 misplaces the f levels of Pa, so the transitions from or to them are unreliable.", "The onsets share the error of HSE06's gap. In our three tests on gaps that end in an empty f level, HSE06 without spin–orbit coupling lay 0 to 1.1 eV above the measured optical gap.", "The remaining notes are on the crystal's structure and ground state.", "Few compounds of Pa have been made, so a missing competing phase is likelier than usual.", "The gap in r²SCAN+rVV10 is typically 20 to 30% too narrow, by our tests.", "With spin–orbit coupling a gap in r²SCAN+rVV10 is usually too narrow, so it needn't be nearer the real one than the gap without."], "caution": "Some of these results are doubtful; see the notes after them.", "values": {"refractive_index_at_long_wavelengths": 2.4, "electronic_permittivity": 5.75, "refractive_index_at_589_nm": 2.59, "refractive_index_at_589_nm_by_polarisation": {"across c": 2.68, "along c": 2.4}, "birefringence_at_long_wavelengths": 0.207, "birefringence_at_589_nm": 0.278, "abbe_number": 8.3, "onset_of_direct_absorption_at_1_per_μm_eV": 3.04, "onset_above_band_gap_eV": 0.12, "onset_of_direct_absorption_at_10_per_μm_eV": 3.16, "direct_absorption_at_589_nm_per_μm": 0, "efficiency_of_an_ideal_solar_cell_0.5_μm_thick_by_direct_absorption_percent": 4.2}, "structure": {"cell": {"a": 6.957, "c": 6.093}, "sites": [["Sr", "1a", 0, 0, 0], ["Pa", "2d", "1/3", "2/3", 0.5], ["S", "6k", 0.3682, 0, 0.2633]], "relaxed_in": "r²SCAN+rVV10", "starting_structure": "a calculated one from the Alexandria database"}, "ground_state": {"method": "r²SCAN+rVV10", "program": "dft", "energy_above_hull_meV_per_atom": 17, "magnetic_order": "none"}, "notes_on_the_results": {"notes": ["Every transition is moved up by 0.86 eV, which makes the least direct gap 2.96 eV, as in HSE06. The band gap in HSE06 is 2.92 eV, and without phonons nothing is absorbed between the two.", "The transition across r²SCAN+rVV10's least direct gap, at A, is weak: its Kane energy 2|p|²/m is 0.03 eV, as a mean over polarisations (0.04 across c and 0.00 along c). That is summed over the 2 transitions within about 0.03 eV of the lowest. The first transition at that point whose mean Kane energy is 1 eV or more lies 1.59 eV higher.", "The polarisations' onsets lie close together: their spread, from where one reaches 1 per μm to where all do, is 0.03 eV.", "Up to 10 eV, the mean ε₂, smoothed by 0.1 eV, has peaks of 6.1 at 3.9 eV, 7.4 at 5.7 eV, 6.2 at 6.6 eV and 4.9 at 9.3 eV.", "Sunlight (AM1.5G) offers 2.3 mA/cm² above the band gap of 2.92 eV, of which a film 500 nm thick on a mirror, with no reflection at its front, absorbs 1.7. With only the radiative loss of a perfect absorber with that gap, a film's efficiency would be 4.2%.", "Spin–orbit coupling, which is left out, narrows the least direct gap by 0.18 eV, and may move the onsets by as much."]}, "run_times": {"this_property": ["HSE06 single point with band energies (9 atoms, 4×4×4 k-mesh, bands at 1 k-point): 42 s on 16 vCPUs (AMD EPYC).", "r²SCAN+rVV10 single point with independent-particle optics (9 atoms, 80 k-points, 111 bands, k·p interpolation between the k-points): 46 s on 4 vCPUs (AMD EPYC).", "r²SCAN+rVV10 single point with independent-particle optics (9 atoms, 80 k-points, 1 k-point for the optics, 47 empty bands): 21 s on 4 vCPUs (AMD EPYC).", "Together these used 16 vCPU-minutes."]}}